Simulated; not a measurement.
{"formula": "Sr6InGa", "space_group": "I4/mmm", "property": "orbital make-up of the electronic states", "method": {"name": "r²SCAN, with Löwdin's projections of the states", "program": "our DFT code", "known_error": "In our tests on 61 crystals, our DFT code and VASP agreed within 0.05 eV on a centre and 1 point on a share nine times in ten, but another choice of orbitals often changes a share by 10 to 60% of itself, and typically moves a centre by 0.1 eV, or by 0.3 for an early metal's d and 0.7 for a metal's p."}, "notes": ["Our DFT code projects the states on free atoms' orbitals, made orthogonal by Löwdin's method, and our own script averages over energy, so counts and shares are approximate.", "A shell's centre is the mean energy of the middle 80% of its filled states, over all its element's atoms, and its marks are the means around their 10% and 90% points. Its count includes its share of the bonds, so a formally empty shell has one too.", "Energies are from the Fermi level, and states are counted down to −17 eV. A shell may have gaps between its marks, so its centre is a mean and needn't be a level. Weight in a distant band can pull a mark far out, and the centre too.", "Densities of states are of both spins, and are converged to about 5%, except beside narrow peaks and in dips. Those at the Fermi level are averaged over about 0.1 eV, so beside a steep edge they take in its tail.", "The rest of the states lies in shells that aren't named, such as most elements' outer s, or in no orbital, as between the atoms. Most metals' empty p shells aren't projected on, so their neighbours' counts and shares take in part of that weight.", "The empty d shell of Sr is projected on for the shares, and not for the counts.", "The d shell of Sr is wide enough to take in part of the neighbours' states, so its weight at the Fermi level can be too high.", "These states are calculated without spin–orbit coupling, which would split In 5p."], "caution": "The crystal's structure or ground state is in some doubt; see the notes after the results.", "structure": {"cell": {"a": 5.758, "c": 20.965}, "sites": [["Sr", "4e", 0, 0, 0.2492], ["Sr", "8g", 0, 0.5, 0.0903], ["In", "2a", 0, 0, 0], ["Ga", "2b", 0, 0, 0.5]], "relaxed_in": "r²SCAN", "starting_structure": "a calculated one from the Alexandria database"}, "values": {"filled_shells": {"In 5s": {"electrons_per_atom": 1.7, "centre_eV": -5.17, "lower_mark_eV": -6.1, "upper_mark_eV": -2.5}, "In 5p": {"electrons_per_atom": 3.1, "centre_eV": -1.16, "lower_mark_eV": -2.5, "upper_mark_eV": -0.3}, "Ga 4s": {"electrons_per_atom": 1.8, "centre_eV": -5.65, "lower_mark_eV": -6.4, "upper_mark_eV": -2.9}, "Ga 4p": {"electrons_per_atom": 2.9, "centre_eV": -1.11, "lower_mark_eV": -2.5, "upper_mark_eV": -0.3}}, "states_at_the_fermi_level_per_eV_per_atom": 0.72, "mean_states_per_eV_per_atom_in_ranges_from_the_fermi_level": {"−1.5 to 0 eV": 0.78, "−0.3 to 0 eV": 0.83, "0 to 0.3 eV": 0.91, "0 to 1.5 eV": 1.07}, "shares_at_the_fermi_level_percent": {"Sr 4d": 60, "Ga 4p": 12, "In 5p": 10, "In 5s": 1, "Ga 4s": 1, "the rest": 16}, "states_at_the_fermi_level_per_eV_per_atom_of_its_element": {"Sr 4d": 0.57, "In 5s": 0.041, "In 5p": 0.58, "Ga 4s": 0.038, "Ga 4p": 0.69}}, "ground_state": {"method": "r²SCAN", "program": "our DFT code", "energy_above_hull_meV_per_atom": 65, "magnetic_order": "ferromagnetic", "kind_of_order_is_decided_in_this_method": false}, "notes_on_the_results": {"notes": ["Within 1.5 eV of the Fermi level the density of states, per eV and atom and averaged over about 0.1 eV, is highest (1.48) at +1.20 eV. Within 1.5 eV of the Fermi level it is lowest (0.66) at −1.15 eV.", "The remaining notes are on the crystal's structure and ground state.", "DFT often gives a metal weak moments that the real one lacks, so this one's may not be real."]}, "run_times": {"this_property": ["Our DFT code, r²SCAN single point with density of states, 8 runs (8 atoms, 12×12×12 k-mesh for the density of states, spin-polarised): from 76 s (7×7×7 k-mesh) to 2.2 min (10×10×10 k-mesh) on 16 vCPUs (AMD EPYC), summing to 15 min.", "Of these, the runs added for the analysis of the shells (methods run: r²SCAN) used 2.1 vCPU-hours.", "Of these, the runs added for the analysis of the Fermi level (methods run: r²SCAN) used 1.8 vCPU-hours.", "A calculation may also rest on runs that weren't added for it."]}}